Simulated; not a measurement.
{"formula": "Na3CmF8", "space_group": "I4/mmm", "property": "relaxed structure and formation energy", "method": {"name": "r²SCAN", "program": "dft", "known_error": "On compounds of Pa to Cm in our tests, with or without rVV10, it missed over 50 measured formation enthalpies by 0.07 to 0.08 eV per atom and 147 volumes by 2.2% on average."}, "notes": ["DFT took every step of the relaxation. No distortion of lower symmetry was looked for, except any that an order of spins or orbitals brings, so the crystal may be unstable against one.", "The values with spin–orbit coupling rest on a further run, with no atom moved and the spins started along c. All the others leave it out. With Pa to Cm we haven't tested the coupling's effect on the formation energy against measurement, and it can differ much between functionals and between programs.", "The hull is built from a list of measured and predicted phases of these elements, in the same method. Most of those were relaxed by a learned potential and then loosely by DFT, which in a few left the potential's cell as it was.", "In our tests the cohesive energies of Th to Cm missed by up to 1 eV per atom.", "The density takes Cm's mass number as 247.", "The states at the Fermi level are averaged over about 0.1 eV.", "A label such as Na1 counts that element's sites, in the structure's order.", "The formation energy is relative to bcc Na, antiferromagnetic distorted double hcp Cm and F₂ molecules.", "Our list of phases has no other structure of this formula, so none was compared.", "Nearly all the compounds of Cm from which the hull is built are copies of like elements' compounds, so a missing competing phase is likelier than usual.", "A partly filled 5f shell has several states in r²SCAN, and a calculation can end in one that is up to 0.1 eV per atom above the lowest, with another gap and another ranking of the magnetic orders.", "The moments on curium are the spins alone, without the orbital moment, which opposes the spin and is usually as large or larger. The real moments on curium, and their order, may be quite different, or they may vanish.", "Curium has no stable isotope, so this crystal is radioactive.", "r²SCAN can choose the wrong magnetic order in a metal."], "caution": "Some of these results are doubtful; see the notes after them.", "structure": {"cell": {"a": 5.358, "c": 10.841}, "sites": [["Na", "2a", 0, 0, 0], ["Na", "4d", 0, 0.5, 0.25], ["Cm", "2b", 0, 0, 0.5], ["F", "16m", 0.2355, 0.2355, 0.3818]], "relaxed_in": "r²SCAN", "before_relaxation": {"source": "a calculated one, made by putting other elements into a structure from the Materials Project or the Crystallography Open Database, with its cell estimated from like compounds, by learned potentials and a fit to DFT's volumes", "space_group": "I4/mmm", "cell": {"a": 5.364, "c": 10.69}, "sites": [["Na", "2a", 0, 0, 0], ["Na", "4d", 0, 0.5, 0.25], ["Cm", "2b", 0, 0, 0.5], ["F", "16m", 0.2348, 0.2348, 0.382]]}}, "values": {"formation_energy_eV_per_atom": -2.992, "energy_above_hull_meV_per_atom": 0, "cohesive_energy_eV_per_atom": 4.16, "band_gap_eV": 0.0, "states_at_fermi_level_per_eV_per_atom": 0.43, "unenhanced_sommerfeld_coefficient_mJ_per_K2_per_mol_of_atoms": 1.01, "density_g_per_cm3": 4.99, "volume_Å3_per_atom": 12.97, "magnetic_order": "ferromagnetic", "kind_of_order_is_decided_in_this_method": false, "net_moment_μB_per_formula_unit": 5.0, "formation_energy_with_spin_orbit_eV_per_atom": -3.028, "band_gap_with_spin_orbit_eV": 0.0, "states_at_fermi_level_with_spin_orbit_per_eV_per_atom": 0.35, "dimensions_of_bonding": 3, "is_polar": false, "nearest_neighbours_Å": {"Cm–F": 2.2, "Na–F": 2.38}, "neighbours": {"Na1": "8 F at 2.38 Å [NaF₈ cube]", "Na2": "8 F at 2.38 Å [NaF₈ cube]", "Cm": "8 F at 2.20 Å [CmF₈ cube]", "F": "1 Cm at 2.20 Å and 3 Na at 2.38 Å"}, "shortest_distances_of_other_pairs_Å": {"Na–Na": 3.79, "Na–Cm": 3.79}, "lowest_mixture_of_other_formulas": [{"formula": "Na2CmF6", "space_group": "P-3", "share_of_atoms": 0.75, "formation_energy_eV_per_atom": -3.296, "structure_is_by_analogy": true}, {"formula": "NaF", "space_group": "Fm-3m", "share_of_atoms": 0.167, "formation_energy_eV_per_atom": -2.951, "structure_is_from": "the Materials Project"}, {"formula": "F2", "space_group": "C2/c", "share_of_atoms": 0.083, "formation_energy_eV_per_atom": -0.048, "structure_is_from": "the Materials Project"}], "energy_above_that_mixture_meV_per_atom": -24}, "notes_on_the_results": {"notes": ["Through its 8 F, each Na shares edges with 8 Na and 4 Cm. Through its 8 F, Cm shares edges with 12 Na.", "The relaxed crystal is itself among the listed phases, one built by analogy with a form of Na₃UF₈.", "The magnetic order is undecided, since the lowest states are too close to rank with confidence.", "Its Fermi level lies about 0.2 eV below a gap of about 0.6 eV, with 1 hole between them for every 12 atoms. r²SCAN puts the filled 5f levels of curium too high and the empty ones too low, which can close a gap, and then makes its magnetic order unreliable. Such salts are usually insulators, so the real crystal may well have a gap."]}, "run_times": {"relaxation_and_ground_state": ["r²SCAN single point, 8 runs (spin-polarised): from 18 s (12 atoms, 75 k-points, light settings) to 67 s (24 atoms, 64 k-points, light settings) on 4 vCPUs (Intel Xeon), summing to 4.5 min.", "r²SCAN single point, 12 runs (spin-polarised): from 9 s (12 atoms, 75 k-points) to 6.7 min (48 atoms, 256 k-points) on 16 vCPUs, summing to 15 min.", "r²SCAN single point (48 atoms, 64 k-points, spin-polarised, light settings): 6.3 min on 32 vCPUs (Intel Xeon).", "r²SCAN relaxation, 3 runs (spin-polarised): from 30 s (12 atoms, 245 k-points, 5 steps) to 5.8 min (48 atoms, 60 k-points, 4 steps) on 16 vCPUs, summing to 7.7 min.", "r²SCAN single point with band energies, 2 runs (12 atoms, 1,024 k-points, spin-polarised): 57 s (bands at 10 k-points) and 64 s (bands at 153 k-points) on 16 vCPUs (Intel Xeon).", "r²SCAN single point with density of states (12 atoms, 147 k-points, 1,176-point k-mesh for the density of states, spin-polarised): 23 s on 16 vCPUs (Intel Xeon).", "r²SCAN+SOC single point with density of states (12 atoms, 147 k-points, 1,176-point k-mesh for the density of states): 80 s on 16 vCPUs (Intel Xeon).", "Together these used 11 vCPU-hours."]}}